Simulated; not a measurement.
{"material": "amorphous Si₀.₉Zn₀.₁O₁.₉ on GaN", "family": "amorphous insulators on GaN and silicon carbide", "design": {"channel": "GaN", "host": "Si", "guest": "Zn", "share": 0.1, "nitrogen": 0}, "what": "one cell of amorphous Si₀.₉Zn₀.₁O₁.₉", "formula": "Zn4O76Si36", "method": "Quenched from the melt with the learned potential PET-MAD, which also gave the vibrations, and relaxed with its cell in r²SCAN (our DFT code). The gap with vibrations is from one snapshot, so its difference from the gap at rest is noisy. A gap is at Γ. It passes over one filled level for every 20 anions, and up to as many empty ones that are spread over fewer than ten atoms. The optical permittivity is from r²SCAN in VASP.", "check_against_measurements": {"summary": "Barriers for holes were compared with 18 photoemission values from three groups, mostly of simple oxides on GaN. A change of insulator within one group's values was 0.63 eV off, against 1.03 eV for predicting no change, but among the metal oxides alone it was hardly better than predicting no change. Barriers for electrons failed the same check (1.6 eV off, no better than no change), and oxynitrides, the interface's own dipole and the other properties are unchecked.", "properties": {"barrier for holes": {"bar": "missed, with an error in a change of 0.63 eV, where 0.5 was allowed and predicting no change gives 1.03", "least_change_taken_as_resolved": "0.65 eV"}}, "failed": {"barrier for electrons": "an error in a change of 1.63 eV, against a bar of 0.50 and 1.60 for predicting no change"}}, "known_limit": "Against 12 measured cases on GaN and SiC, ten of this method's conduction edges were within about 0.8 eV, as often high as low. MgO's was about 3 eV too low, and that of an oxide of Al and Ti 1.5 eV too high. So a change in the barrier for electrons between insulators was no better than predicting none.", "caveats": ["By our own rule, a cell is partly crystallised if its cations' strongest Bragg peak is over half a perfect crystal's. Glassy ones have 0.15 to 0.4 of it, and some lie between.", "The hybrid's gaps of these glasses can miss those of real films by about 2 eV either way. Silica's is 9.9 eV against a measured 8.9 (Afanas'ev and Stesmans, 2000), and MgO's barriers on GaN are 2.3 eV for holes and 0.1 for electrons, against a measured 1.2 and 2.8 (Supardan and colleagues, 2019)."], "quench_ps": 13.8, "partly_crystallised": false, "density_g_cm3": 2.404, "optical_permittivity_zz": 2.211, "gap_ev": {"r2scan": 4.442, "hse06": 5.741, "dielectric_dependent_pbe0": 8.667, "dielectric_dependent_pbe0_with_vibrations": 8.04}, "cations": {"Si": {"anions_around": 4.0, "median_bond_angstrom": 1.619}, "Zn": {"anions_around": 3.25, "median_bond_angstrom": 1.909}}, "largest_force_left_ev_angstrom": 0.029, "structure_from_learned_potential": {"lattice_angstrom": [[11.99, 0.0, 0.0], [0.0, 11.99, 0.0], [0.0, 0.0, 11.99]], "sites_fractional": [["O", 0.7177, 0.014, 0.8256], ["Zn", 0.5522, 0.5268, 0.3381], ["O", 0.0646, 0.137, 0.4888], ["Si", 0.9077, 0.2062, 0.9918], ["Si", 0.2179, 0.9206, 0.1159], ["O", 0.8398, 0.4942, 0.4818], ["O", 0.6468, 0.5868, 0.5106], ["Si", 0.5037, 0.0759, 0.4009], ["Si", 0.2948, 0.0074, 0.9012], ["O", 0.3985, 0.2882, 0.6744], ["O", 0.8863, 0.6614, 0.8495], ["O", 0.5723, 0.7371, 0.6434], ["O", 0.3125, 0.6869, 0.7495], ["O", 0.7449, 0.6485, 0.0205], ["Si", 0.4157, 0.3658, 0.7833], ["O", 0.0106, 0.1839, 0.9083], ["O", 0.7316, 0.8209, 0.1829], ["Si", 0.6896, 0.9427, 0.5083], ["O", 0.9083, 0.9331, 0.2139], ["O", 0.042, 0.5136, 0.5451], ["O", 0.5913, 0.1882, 0.851], ["Zn", 0.8954, 0.0961, 0.4471], ["O", 0.3977, 0.867, 0.649], ["Si", 0.3435, 0.5944, 0.8424], ["O", 0.0033, 0.1083, 0.2947], ["O", 0.08, 0.1795, 0.7061], ["Si", 0.7085, 0.4667, 0.4909], ["Si", 0.2969, 0.8191, 0.7267], ["O", 0.5071, 0.1648, 0.0601], ["Si", 0.4761, 0.6779, 0.1896], ["O", 0.1395, 0.6223, 0.1413], ["Si", 0.5831, 0.523, 0.8453], ["Si", 0.2396, 0.6736, 0.0676], ["O", 0.8828, 0.339, 0.2704], ["O", 0.153, 0.326, 0.5583], ["Si", 0.7165, 0.1487, 0.8226], ["O", 0.3449, 0.3146, 0.4602], ["O", 0.4649, 0.646, 0.319], ["O", 0.5413, 0.8811, 0.8099], ["O", 0.1023, 0.9896, 0.1333], ["Si", 0.1402, 0.1963, 0.5919], ["O", 0.6267, 0.0186, 0.4155], ["Si", 0.7863, 0.2701, 0.5935], ["O", 0.6911, 0.5751, 0.7845], ["Si", 0.115, 0.1545, 0.3597], ["O", 0.1821, 0.065, 0.8572], ["Si", 0.0214, 0.6101, 0.206], ["Si", 0.8767, 0.4032, 0.1554], ["O", 0.1587, 0.691, 0.4959], ["O", 0.8889, 0.512, 0.6999], ["O", 0.6513, 0.4185, 0.3782], ["O", 0.2656, 0.1448, 0.5794], ["Si", 0.6756, 0.5425, 0.0685], ["Si", 0.5742, 0.1393, 0.1779], ["O", 0.517, 0.8033, 0.1634], ["O", 0.919, 0.1121, 0.0894], ["O", 0.7918, 0.6979, 0.6406], ["O", 0.7946, 0.1935, 0.921], ["O", 0.6961, 0.3731, 0.5882], ["Si", 0.0586, 0.0994, 0.8145], ["O", 0.2159, 0.8919, 0.4472], ["O", 0.1527, 0.2832, 0.3466], ["O", 0.1835, 0.8387, 0.6585], ["O", 0.2018, 0.8028, 0.0536], ["O", 0.4777, 0.6069, 0.8695], ["O", 0.6283, 0.9113, 0.0056], ["O", 0.0429, 0.5906, 0.337], ["O", 0.2602, 0.6139, 0.9476], ["O", 0.6813, 0.214, 0.1917], ["Si", 0.6783, 0.7077, 0.566], ["Si", 0.1135, 0.5752, 0.4487], ["Si", 0.376, 0.2244, 0.5587], ["O", 0.7521, 0.4607, 0.1402], ["O", 0.5375, 0.4226, 0.7689], ["O", 0.7373, 0.802, 0.857], ["O", 0.4958, 0.1545, 0.2911], ["O", 0.3262, 0.4681, 0.7934], ["O", 0.9086, 0.3279, 0.0463], ["Si", 0.5281, 0.8601, 0.678], ["Si", 0.8645, 0.8185, 0.1575], ["Si", 0.2828, 0.9592, 0.355], ["Zn", 0.9413, 0.9368, 0.6426], ["O", 0.358, 0.6603, 0.1293], ["O", 0.9374, 0.717, 0.2053], ["O", 0.6007, 0.0058, 0.1882], ["O", 0.4114, 0.2942, 0.8984], ["O", 0.2152, 0.4889, 0.4194], ["O", 0.5726, 0.5877, 0.1457], ["O", 0.9626, 0.5071, 0.1467], ["O", 0.7579, 0.192, 0.6998], ["O", 0.2216, 0.0797, 0.3354], ["O", 0.6952, 0.8088, 0.4773], ["O", 0.8834, 0.8149, 0.0222], ["Si", 0.8154, 0.7316, 0.9408], ["Si", 0.8146, 0.613, 0.745], ["Si", 0.9844, 0.036, 0.1759], ["Si", 0.6554, 0.9064, 0.8757], ["O", 0.2769, 0.8979, 0.235], ["O", 0.299, 0.8855, 0.8435], ["O", 0.6072, 0.9504, 0.6163], ["O", 0.912, 0.3261, 0.6024], ["O", 0.4057, 0.0796, 0.8772], ["O", 0.6236, 0.4751, 0.9645], ["O", 0.7856, 0.2103, 0.471], ["Si", 0.926, 0.4601, 0.5816], ["Si", 0.4805, 0.1806, 0.9283], ["O", 0.0117, 0.8603, 0.5286], ["O", 0.2941, 0.996, 0.0359], ["Si", 0.1378, 0.8204, 0.5316], ["Zn", 0.744, 0.2813, 0.3178], ["Si", 0.2178, 0.3579, 0.4425], ["Si", 0.6203, 0.885, 0.1371], ["O", 0.816, 0.9858, 0.5326], ["O", 0.4779, 0.1506, 0.5125], ["O", 0.977, 0.0012, 0.7773], ["O", 0.4098, 0.9787, 0.3928]]}, "structure_after_r2scan": {"lattice_angstrom": [[11.888, 0.11, 0.021], [0.11, 12.113, -0.011], [0.021, -0.011, 11.936]], "sites_fractional": [["O", 0.7234, 0.0185, 0.8193], ["Zn", 0.5502, 0.5445, 0.3361], ["O", 0.0613, 0.1356, 0.498], ["Si", 0.9014, 0.2036, 0.9985], ["Si", 0.2186, 0.9235, 0.1167], ["O", 0.835, 0.4939, 0.4786], ["O", 0.643, 0.593, 0.5079], ["Si", 0.4993, 0.0674, 0.4014], ["Si", 0.2946, 0.0014, 0.9006], ["O", 0.4028, 0.2905, 0.6726], ["O", 0.8882, 0.654, 0.8477], ["O", 0.5774, 0.7417, 0.6466], ["O", 0.3202, 0.6866, 0.7439], ["O", 0.7414, 0.6596, 0.0147], ["Si", 0.4158, 0.3657, 0.7841], ["O", 0.0063, 0.1756, 0.9173], ["O", 0.7407, 0.8266, 0.1815], ["Si", 0.6919, 0.9416, 0.5053], ["O", 0.927, 0.9221, 0.21], ["O", 0.0384, 0.508, 0.5406], ["O", 0.5856, 0.1842, 0.8515], ["Zn", 0.8856, 0.1033, 0.4435], ["O", 0.3998, 0.8697, 0.6486], ["Si", 0.3454, 0.596, 0.84], ["O", 0.999, 0.1036, 0.3015], ["O", 0.0833, 0.1851, 0.7169], ["Si", 0.7022, 0.4715, 0.4884], ["Si", 0.3005, 0.8176, 0.7253], ["O", 0.4947, 0.1594, 0.0584], ["Si", 0.4795, 0.6942, 0.1866], ["O", 0.1466, 0.6204, 0.1393], ["Si", 0.5857, 0.5202, 0.8497], ["Si", 0.2403, 0.6812, 0.0649], ["O", 0.8737, 0.3358, 0.2748], ["O", 0.1504, 0.3233, 0.5606], ["Si", 0.7141, 0.1516, 0.8225], ["O", 0.3427, 0.3066, 0.4594], ["O", 0.4644, 0.6662, 0.3169], ["O", 0.5465, 0.8874, 0.8102], ["O", 0.1092, 0.0058, 0.1321], ["Si", 0.1388, 0.1962, 0.5986], ["O", 0.6256, 0.0125, 0.4102], ["Si", 0.7772, 0.2736, 0.5908], ["O", 0.6905, 0.5725, 0.7838], ["Si", 0.1114, 0.1483, 0.368], ["O", 0.176, 0.053, 0.862], ["Si", 0.0292, 0.6049, 0.2064], ["Si", 0.8804, 0.4031, 0.1616], ["O", 0.1652, 0.6791, 0.5093], ["O", 0.8874, 0.502, 0.6988], ["O", 0.642, 0.4279, 0.3756], ["O", 0.2661, 0.1445, 0.587], ["Si", 0.681, 0.5534, 0.0701], ["Si", 0.5647, 0.1407, 0.1762], ["O", 0.5239, 0.8165, 0.1591], ["O", 0.9087, 0.1103, 0.0983], ["O", 0.7957, 0.6896, 0.6384], ["O", 0.7889, 0.1949, 0.9246], ["O", 0.6889, 0.3794, 0.5862], ["Si", 0.0555, 0.0979, 0.8173], ["O", 0.2133, 0.8764, 0.4452], ["O", 0.1481, 0.2749, 0.3495], ["O", 0.1844, 0.8377, 0.6602], ["O", 0.1902, 0.8073, 0.0572], ["O", 0.4791, 0.6047, 0.8718], ["O", 0.6427, 0.9147, 0.0013], ["O", 0.0508, 0.603, 0.3392], ["O", 0.2603, 0.6226, 0.9438], ["O", 0.6572, 0.2308, 0.1913], ["Si", 0.6815, 0.7089, 0.5661], ["Si", 0.1162, 0.5712, 0.4513], ["Si", 0.3764, 0.2212, 0.5606], ["O", 0.7648, 0.4788, 0.1431], ["O", 0.5408, 0.4172, 0.7785], ["O", 0.749, 0.8084, 0.8465], ["O", 0.4827, 0.1397, 0.2885], ["O", 0.3277, 0.4707, 0.7923], ["O", 0.9048, 0.3248, 0.052], ["Si", 0.5311, 0.8642, 0.6783], ["Si", 0.8734, 0.8143, 0.1518], ["Si", 0.281, 0.9505, 0.36], ["Zn", 0.9437, 0.9358, 0.6377], ["O", 0.3631, 0.6775, 0.1213], ["O", 0.9358, 0.7042, 0.1945], ["O", 0.6165, 0.0149, 0.1815], ["O", 0.4037, 0.2923, 0.8973], ["O", 0.2138, 0.4801, 0.417], ["O", 0.5773, 0.6, 0.1484], ["O", 0.9812, 0.4916, 0.1604], ["O", 0.7524, 0.2008, 0.7012], ["O", 0.2183, 0.0709, 0.3471], ["O", 0.7009, 0.8085, 0.4774], ["O", 0.891, 0.8132, 0.0156], ["Si", 0.8197, 0.7337, 0.9342], ["Si", 0.8157, 0.6056, 0.7438], ["Si", 0.9856, 0.0357, 0.1783], ["Si", 0.6646, 0.9113, 0.8701], ["O", 0.2771, 0.8975, 0.2357], ["O", 0.3035, 0.8801, 0.8445], ["O", 0.6092, 0.9519, 0.614], ["O", 0.9064, 0.3223, 0.5929], ["O", 0.3988, 0.0795, 0.8712], ["O", 0.6302, 0.4792, 0.9707], ["O", 0.7702, 0.2121, 0.4693], ["Si", 0.9224, 0.4551, 0.5767], ["Si", 0.4721, 0.1777, 0.926], ["O", 0.0093, 0.845, 0.5315], ["O", 0.3019, 0.9884, 0.0353], ["Si", 0.1382, 0.8092, 0.5351], ["Zn", 0.7286, 0.289, 0.3155], ["Si", 0.2146, 0.3507, 0.4427], ["Si", 0.6305, 0.8929, 0.1334], ["O", 0.8177, 0.9871, 0.5278], ["O", 0.4777, 0.1445, 0.5128], ["O", 0.9728, 0.0075, 0.7695], ["O", 0.408, 0.9692, 0.4006]]}, "run_times": ["r²SCAN and HSE06 on the channel's crystal in our DFT code (4 atoms): 11 s on 16 vCPUs (Intel Xeon).", "melt, quench and vibrations of the glass with PET-MAD, 6 runs (116 atoms): 1,247 to 2,965 s each on 4 vCPUs (AMD EPYC, Intel Xeon).", "r²SCAN relaxation of the glass in our DFT code, 6 runs (116 atoms): 167 to 259 s each on 16 vCPUs (AMD EPYC, Intel Xeon).", "levels of the glass in our DFT code, once with HSE06 and twice with dielectric-dependent PBE0, 6 runs (116 atoms): 216 to 389 s each on 16 vCPUs (AMD EPYC, Intel Xeon).", "melt and quench of the insulator on the channel with PET-MAD, 10 runs (299 atoms): 785 to 2,115 s each on 16 vCPUs (AMD EPYC, Intel Xeon).", "r²SCAN relaxation of the stack in our DFT code, 10 runs (389 atoms): 312 to 669 s each on 16 vCPUs (AMD EPYC, Intel Xeon)."]}